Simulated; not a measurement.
{"conductor": "Al (fcc)", "boundary": "Σ25 (534)[11-2] symmetric tilt boundary", "disorientation_deg": 51.7, "series": ["The resistance of grain boundaries in Al (fcc): symmetric tilt about [11-2]", "The resistance of the Σ25 (534)[11-2] symmetric tilt boundary in cubic conductors"], "method": "Landauer transmission at zero bias between two semi-infinite perfect crystals, from plane-wave PAW DFT in our DFT code, in r²SCAN, PBEsol and LAK (the meta-GGA of Lebeda, Aschebrock and Kümmel), all on one structure. The junction's potential comes from a slab of 176 atoms, with about 15 Å or more of each crystal, k-points that span 38 Å or more, a Gaussian smearing of 0.1 eV and no search for lower electronic states. Each crystal's potential comes from a bulk run of its own. The plane waves fade out smoothly around 300 eV in r²SCAN, 300 eV in PBEsol and 570 eV in LAK. The conductance per area, G, is averaged over the electrons' energies at 300 K, with the atoms at rest, and is summed over 690 inequivalent k-points in r²SCAN, which the program refined. With G₁ and G₂ the perfect crystals' ballistic conductances, the specific resistance is 1/G − (1/G₁ + 1/G₂)/2, a formula that takes the arriving electrons' directions to be randomised. 1 fΩ m² is 10⁻¹⁵ Ω m². In r²SCAN, PBEsol and LAK we left out the program's second self-consistent run, at 300 K and on refined k-points.", "structure_found_by": "The clean boundary is flat, ordered and at 0 K. 1,292 trials on interatomic potentials, ranked by the learned potential PET-MAD, proposed its forms. r²SCAN relaxed the best in a periodic bicrystal, whose boundaries are about 14 Å apart, and this is the lowest that ended soundly, or the simplest that ties with it. It was then set between two perfect crystals at r²SCAN's lattice, which were held at the offset of that bicrystal's grains, and r²SCAN relaxed the 20 Å between them again, in a slab with about 7 Å or more of each.", "tests": "On 15 ordered grain boundaries in 11 conductors, 25 Å of each crystal in the slab changed the resistance by at most 0.5%. Relaxing a region about 10 Å thicker around each of those boundaries changed its resistance by at most 2%. As a second code, SIESTA with TBtrans repeated 200 of our smaller ordered boundaries in PBEsol, on the same structures and by the same formula. Of those, 95 had a guest, and 183 were drawn at random. It gave no result on 2 more. Our DFT code's whole resistance differed from SIESTA's by a median 1.3%, and by at most 20%.", "lab_check": "This method missed its lab check. As a share of what measured polycrystals show for each boundary crossed, which is itself uncertain by up to twofold, the median resistance of clean coincidence boundaries was about 90% in Al, 20% in Cu and 20% in Ni. Against less certain measurements it was about 50% in Au and 80% in Mo. Aluminium's coherent twin resisted 9 times as much as in its one measurement, in each of two programs. Earlier studies by this method missed too, as real boundaries in bulk metals resisted more than the calculated ones.", "results": {"r²SCAN": {"specific_resistance_fOhm_m2": 0.376, "conductance_per_fOhm_m2": 0.9145, "perfect_crystal's_ballistic_conductance_per_fOhm_m2": 1.39, "percent_of_channels_reflected": 34.4, "program's_estimate_of_the_k_sum's_error_in_the_conductance_percent": 0.7}, "PBEsol": {"specific_resistance_fOhm_m2": 0.323, "conductance_per_fOhm_m2": 0.9975, "perfect_crystal's_ballistic_conductance_per_fOhm_m2": 1.47, "percent_of_channels_reflected": 32.2, "program's_estimate_of_the_k_sum's_error_in_the_conductance_percent": 0.7}, "LAK": {"specific_resistance_fOhm_m2": 0.389, "conductance_per_fOhm_m2": 0.8919, "perfect_crystal's_ballistic_conductance_per_fOhm_m2": 1.37, "percent_of_channels_reflected": 34.7, "program's_estimate_of_the_k_sum's_error_in_the_conductance_percent": 0.7}}, "range_across_methods_as_percent_of_their_mean": 18.2, "resistivity_that_one_such_boundary_across_a_line_every_10_nm_would_add_uOhm_cm": {"r²SCAN": 3.76, "PBEsol": 3.23, "LAK": 3.89}, "copper_calculated_likewise": {"boundary": "Σ25 (534)[11-2] symmetric tilt boundary", "specific_resistance_fOhm_m2": {"r²SCAN": 0.223, "PBEsol": 0.222, "LAK": 0.23}, "this_boundary's_over_that": {"r²SCAN": 1.7, "PBEsol": 1.5, "LAK": 1.7}}, "the_boundary": {"about": "In r²SCAN, for the clean boundary in the periodic bicrystal. A bond joins atoms within 3.41 Å. An atom is disturbed if its neighbours lie, as a root mean square, over a tenth of the shortest bond from their places in either grain.", "lattice_constants_A": [3.995, 3.995, 3.995], "energy_J_m2": 0.608, "excess_volume_A3_per_A2": 0.4, "repeat's_area_A2": 56.4, "the_boundary's_plane_is": "a glide plane", "disturbed_atoms_per_nm2": 31.9, "net_bonds_missing_per_nm2": 17.7, "shortest_distances_A": {"bicrystal": {"Al–Al": 2.65}, "bulk": {"Al–Al": 2.82}}}, "its_electrons": {"method": "r²SCAN", "percent_reflected_at_0.15_eV_below_the_Fermi_level_at_it_and_0.15_eV_above": [33, 34, 34]}, "structure": {"repeat_in_the_plane_A": [[4.8924, 0.0, 0.0], [1.6308, 11.5316, 0.0]], "lower_crystal": {"fills_the_heights_below_A": 3.877, "vectors_A": [[4.8924, 0.0, 0.0], [1.6308, 11.5316, 0.0], [-2.4462, -1.3838, 0.2825]], "atoms_A": [["Al", 3.667, 9.347, 6.843]]}, "atoms_between_A": [["Al", 0.402, 0.122, 4.024], ["Al", 4.479, 10.271, 4.311], ["Al", 2.034, 8.889, 4.587], ["Al", 4.479, 7.51, 4.871], ["Al", 2.033, 6.127, 5.15], ["Al", 4.478, 4.743, 5.426], ["Al", 2.032, 3.359, 5.708], ["Al", 4.474, 1.973, 5.992], ["Al", 2.026, 0.588, 6.277], ["Al", 6.101, 10.731, 6.567], ["Al", 3.653, 9.348, 6.861], ["Al", 1.215, 7.963, 7.147], ["Al", 3.665, 6.582, 7.425], ["Al", 1.211, 5.196, 7.701], ["Al", 3.657, 3.815, 7.974], ["Al", 1.208, 2.425, 8.251], ["Al", 3.665, 1.044, 8.523], ["Al", 2.836, 11.181, 8.823], ["Al", 5.276, 9.793, 9.108], ["Al", 2.844, 8.408, 9.419], ["Al", 5.305, 7.035, 9.698], ["Al", 2.837, 5.665, 9.961], ["Al", 5.274, 4.256, 10.235], ["Al", 2.836, 2.87, 10.503], ["Al", 0.434, 1.499, 10.832], ["Al", 2.868, 0.161, 11.042], ["Al", 1.998, 10.238, 11.356], ["Al", 4.493, 8.84, 11.701], ["Al", 2.026, 7.543, 12.109], ["Al", 4.456, 6.126, 12.217], ["Al", 2.04, 4.689, 12.431], ["Al", 4.415, 3.241, 12.764], ["Al", 4.457, 0.544, 13.368], ["Al", 3.658, 10.786, 13.398], ["Al", 1.988, 2.053, 13.424], ["Al", 5.26, 7.8, 14.519], ["Al", 5.299, 5.003, 14.526], ["Al", 2.835, 6.298, 14.558], ["Al", 2.794, 9.0, 15.151], ["Al", 5.304, 10.445, 15.485], ["Al", 1.194, 0.352, 15.712], ["Al", 3.658, 1.766, 15.826], ["Al", 1.235, 3.064, 16.231], ["Al", 3.634, 4.462, 16.57], ["Al", 1.242, 5.917, 16.882], ["Al", 3.699, 7.255, 17.093], ["Al", 1.212, 8.627, 17.417], ["Al", 3.648, 10.011, 17.687], ["Al", 6.102, 11.418, 17.964], ["Al", 2.047, 1.257, 18.23], ["Al", 4.479, 2.631, 18.51], ["Al", 2.019, 4.016, 18.819], ["Al", 4.471, 5.405, 19.102], ["Al", 2.038, 6.8, 19.401], ["Al", 4.475, 8.179, 19.673], ["Al", 2.031, 9.569, 19.95], ["Al", 4.478, 10.949, 20.223], ["Al", 0.408, 0.804, 20.501], ["Al", 2.85, 2.185, 20.779], ["Al", 5.289, 3.57, 21.065], ["Al", 2.845, 4.953, 21.358], ["Al", 5.292, 6.342, 21.648], ["Al", 2.848, 7.726, 21.933], ["Al", 5.298, 9.113, 22.217], ["Al", 2.852, 10.496, 22.499], ["Al", 3.669, 0.348, 22.775], ["Al", 1.222, 1.732, 23.054], ["Al", 3.669, 3.11, 23.338], ["Al", 1.222, 4.492, 23.614], ["Al", 3.669, 5.875, 23.901]], "upper_crystal": {"fills_the_heights_above_A": 24.048, "vectors_A": [[-4.8924, 0.0, 0.0], [-1.6308, -11.5316, 0.0], [2.4462, 1.3838, 0.2825]], "atoms_A": [["Al", 2.857, 2.184, 20.799]]}}, "run_times": ["r²SCAN relaxation between two leads, in our DFT code (120 atoms): 20 s on one H100.", "r²SCAN transmission in our DFT code (176 atoms): 111 s on one H100.", "PBEsol transmission in our DFT code (176 atoms): 126 s on one H100.", "LAK transmission in our DFT code (176 atoms): 176 s on one H100."]}